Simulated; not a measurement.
{"formula": "CsTl2Cu2F7", "space_group": "Immm", "property": "relaxed structure and formation energy", "method": {"name": "r²SCAN", "program": "our DFT code", "known_error": "On oxides and halides in our tests, it missed measured formation enthalpies by 0.07 eV per atom and volumes by 1% on average. Its competing phases and elements may have used any of our builds. Put on one zero, their energies agreed within 0.13 meV per atom in nine of ten, but about one magnetic run in fifty ended in another state."}, "notes": ["A learned potential took the relaxation's first steps, and DFT finished it. No distortion of lower symmetry was looked for, except any that an order of spins or orbitals brings, so the crystal may be unstable against one.", "The values with spin–orbit coupling rest on a further run, with no atom moved and the spins started along c. All the others leave it out. In our tests on six compounds, our DFT code and VASP differed by 0.01 eV per atom on average in the coupling's effect on the formation energy.", "The hull is built from a list of measured and predicted phases of these elements, in the same method. Most of those were relaxed by a learned potential and then loosely by DFT, which in a few left the potential's cell as it was.", "In our tests the cohesive energies of 22 transition metals missed by 0.4 eV per atom on average, and a compound carries its elements' errors in proportion.", "Without spin–orbit coupling, which lowers free atoms of Tl, Pb, Bi and Po, the cohesive energy is too high.", "A label such as F1 counts that element's sites, in the structure's order.", "The formation energy is relative to bcc Cs, hcp Tl, fcc Cu and F₂ molecules.", "Our list of phases has no other structure of this formula, so none was compared.", "Its gap is called direct or indirect in the zone of the magnetic cell, which is twice as large as the crystal's primitive cell and folds its bands.", "r²SCAN can choose the wrong magnetic order, or give one to a crystal that really has none."], "caution": "Some of these results are doubtful; see the notes after them.", "values": {"formation_energy_eV_per_atom": -2.054, "energy_above_hull_meV_per_atom": 41, "cohesive_energy_eV_per_atom": 3.62, "band_gap_eV": 0.66, "gap_is_direct": false, "least_direct_gap_eV": 0.83, "density_g_per_cm3": 6.82, "volume_Å3_per_atom": 16.26, "magnetic_order": "antiferromagnetic", "kind_of_order_is_decided_in_this_method": false, "net_moment_μB_per_formula_unit": 0.0, "formation_energy_with_spin_orbit_eV_per_atom": -2.022, "band_gap_with_spin_orbit_eV": 0.65, "dimensions_of_bonding": 3, "is_polar": false, "nearest_neighbours_Å": {"Cu–F": 1.86, "Tl–F": 2.68, "Cs–F": 2.94}, "neighbours": {"Cs": "12 F (4 at 2.94 and 8 at 3.03 Å) [CsF₁₂ cuboctahedron]", "Tl": "9 F at 2.68 to 3.03 Å", "Cu": "6 F (1 at 1.86, 3 at 1.99 and 2 at 2.28 Å) [CuF₆ octahedron, uneven bonds, angles 86 to 94°]", "F1": "2 Cu at 1.99 Å (180° apart) and 4 Cs at 3.03 Å", "F2": "1 Cu at 1.86 Å and 5 Tl (1 at 2.94 and 4 at 3.03 Å)", "F3": "2 Cu at 2.28 Å (172° apart), 2 Tl at 2.68 Å and 2 Cs at 2.94 Å", "F4": "2 Cu at 1.99 Å (180° apart), 2 Tl at 3.00 Å and 2 Cs at 3.03 Å"}, "shortest_distances_of_other_pairs_Å": {"Tl–Cu": 3.61, "Cs–Cu": 3.62, "Cs–Tl": 3.95, "Cu–Cu": 3.98, "Cs–Cs": 3.99, "Tl–Tl": 3.99}, "lowest_mixture_of_other_formulas": [{"formula": "TlCuF3", "space_group": "I4/mcm", "share_of_atoms": 0.417, "formation_energy_eV_per_atom": -1.91, "structure_is_from": "our own calculations"}, {"formula": "Cs2CuF4", "space_group": "Cmce", "share_of_atoms": 0.292, "formation_energy_eV_per_atom": -2.546, "structure_is_by_analogy": true}, {"formula": "Tl2CuF4", "space_group": "Cmce", "share_of_atoms": 0.292, "formation_energy_eV_per_atom": -1.911, "structure_is_from": "our own calculations"}], "energy_above_that_mixture_meV_per_atom": 41}, "structure": {"cell": {"a": 3.987, "b": 4.557, "c": 21.483}, "sites": [["Cs", "2a", 0, 0, 0], ["Tl", "4i", 0, 0, 0.1839], ["Cu", "4i", 0, 0, 0.4073], ["F", "2c", 0.5, 0.5, 0], ["F", "4i", 0, 0, 0.3206], ["F", "4j", 0.5, 0, 0.1003], ["F", "4j", 0.5, 0, 0.4071]], "relaxed_in": "r²SCAN", "before_relaxation": {"source": "a calculated one from the Alexandria database", "space_group": "I4/mmm", "cell": {"a": 4.231, "c": 22.257}, "sites": [["Cs", "2a", 0, 0, 0], ["Tl", "4e", 0, 0, 0.1854], ["Cu", "4e", 0, 0, 0.4053], ["F", "2b", 0, 0, 0.5], ["F", "4e", 0, 0, 0.3169], ["F", "8g", 0, 0.5, 0.0973]]}}, "notes_on_the_results": {"notes": ["The crystal's relaxation began in space group I4/mmm with 12 atoms in the primitive cell, and didn't keep that symmetry.", "Through its 9 F, Tl shares faces with 4 Tl and 4 Cu, edges with 4 Tl, and corners with 4 Tl and 1 Cu. Through its 6 F, Cu shares faces with 4 Tl, and corners with 1 Tl and 5 Cu (Cu–F–Cu 172 to 180°). That count leaves out Cs.", "Against the structure on which the magnetic orders were first compared, the lowest one's relaxation strains the crystal by up to 7.4% and shifts atoms by up to 0.09 Å.", "The magnetic order is in doubt, since the runs that ranked the orders may have filled the orbitals differently.", "Without a U, the gap in r²SCAN of a compound with moments on an open d shell can be several times too narrow."]}, "run_times": {"relaxation_and_ground_state": ["The learned potential PET-MAD, first guess at the structure, which DFT may not use (12 atoms): 8 s on 4 vCPUs (AMD EPYC).", "Our DFT code, r²SCAN single point, 7 runs: from 7 s (12 atoms, 128 k-points, light settings) to 39 s (24 atoms, 64 k-points, spin-polarised, light settings) on 4 vCPUs (Intel Xeon), summing to 2.0 min.", "Our DFT code, r²SCAN single point, 7 runs (24 atoms, spin-polarised, light settings): from 8 s (64 k-points) to 41 s (100 k-points) on 16 vCPUs, summing to 2.4 min.", "Our DFT code, r²SCAN relaxation, 6 runs (spin-polarised): from 18 s (12 atoms, 243 k-points, 11 steps) to 79 s (24 atoms, 288 k-points, 2 steps) on 16 vCPUs (Intel Xeon), summing to 3.6 min.", "Our DFT code, r²SCAN single point with band energies, 3 runs (24 atoms, spin-polarised): from 15 s (36 k-points, bands at 12 k-points) to 4.1 min (288 k-points, bands at 133 k-points) on 16 vCPUs (Intel Xeon), summing to 5.4 min.", "Our DFT code, r²SCAN+SOC single point with band energies (24 atoms, 36 k-points, bands at 12 k-points): 61 s on 16 vCPUs (Intel Xeon).", "Together these used 3.5 vCPU-hours."]}}